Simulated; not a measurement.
{"formula": "BaGaBi", "space_group": "P6_3mc", "property": "orbital make-up of the electronic states", "method": {"name": "r²SCAN+rVV10, with Löwdin's projections of the states", "program": "our DFT code", "known_error": "In our tests on 61 crystals, our DFT code and VASP agreed within 0.05 eV on a centre and 1 point on a share nine times in ten, but another choice of orbitals often changes a share by 10 to 60% of itself, and typically moves a centre by 0.1 eV, or by 0.3 for an early metal's d and 0.7 for a metal's p."}, "notes": ["Our DFT code projects the states on free atoms' orbitals, made orthogonal by Löwdin's method, and our own script averages over energy, so counts and shares are approximate.", "A shell's centre is the mean energy of the middle 80% of its filled states, over all its element's atoms, and its marks are the means around their 10% and 90% points. Its count includes its share of the bonds, so a formally empty shell has one too.", "Energies are from the Fermi level, and states are counted down to −17 eV. A shell may have gaps between its marks, so its centre is a mean and needn't be a level. Weight in a distant band can pull a mark far out, and the centre too.", "Densities of states are of both spins, and are converged to about 5%, except beside narrow peaks and in dips. Those at the Fermi level are averaged over about 0.1 eV, so beside a steep edge they take in its tail.", "The rest of the states lies in shells that aren't named, such as most elements' outer s, or in no orbital, as between the atoms. Most metals' empty p shells aren't projected on, so their neighbours' counts and shares take in part of that weight.", "The empty d shell of Ba is projected on for the shares, and not for the counts.", "The d shell of Ba is wide enough to take in part of the neighbours' states, so its weight at the Fermi level can be too high.", "These states are calculated without spin–orbit coupling, which would split Ba 5p and Bi 6p."], "structure": {"cell": {"a": 4.653, "c": 10.768}, "sites": [["Ba", "2a", 0, 0, 0], ["Ga", "2b", "1/3", "2/3", 0.1782], ["Bi", "2b", "1/3", "2/3", 0.7771]], "relaxed_in": "r²SCAN+rVV10", "starting_structure": "a calculated one from the Alexandria database"}, "values": {"filled_shells": {"Ba 5p": {"electrons_per_atom": 5.9, "centre_eV": -14.49, "lower_mark_eV": -14.7, "upper_mark_eV": -14.1}, "Ga 4s": {"electrons_per_atom": 1.6, "centre_eV": -5.94, "lower_mark_eV": -9.0, "upper_mark_eV": -1.5}, "Ga 4p": {"electrons_per_atom": 2.2, "centre_eV": null, "lower_mark_eV": null, "upper_mark_eV": -1.2}, "Bi 6s": {"electrons_per_atom": 1.7, "centre_eV": -11.4, "lower_mark_eV": -12.1, "upper_mark_eV": -8.1}, "Bi 6p": {"electrons_per_atom": 3.8, "centre_eV": -2.94, "lower_mark_eV": -6.4, "upper_mark_eV": -1.2}}, "states_at_the_fermi_level_per_eV_per_atom": 0.08, "mean_states_per_eV_per_atom_in_ranges_from_the_fermi_level": {"−1.5 to 0 eV": 0.3, "−0.3 to 0 eV": 0.12, "0 to 0.3 eV": 0.088, "0 to 1.5 eV": 0.62}, "shares_at_the_fermi_level_percent": {"Bi 6p": 39, "Ba 5d": 21, "Ga 4p": 20, "Ga 4s": 11, "Bi 6s": 5, "the rest": 4}, "states_at_the_fermi_level_per_eV_per_atom_of_its_element": {"Ba 5d": 0.051, "Ga 4s": 0.026, "Ga 4p": 0.047, "Bi 6s": 0.011, "Bi 6p": 0.093}}, "ground_state": {"method": "r²SCAN+rVV10", "program": "our DFT code", "energy_above_hull_meV_per_atom": 103, "magnetic_order": "none"}, "notes_on_the_results": {"notes": ["Part of Ga 4p lies far down, among the s bands, which pull its lower mark down to −11.4 eV, and can pull its centre too, which comes out at −3.27 eV, so neither is given as a value.", "Within 1.5 eV of the Fermi level the density of states, per eV and atom and averaged over about 0.1 eV, is highest (0.96) at +0.80 eV. Within 1.5 eV of the Fermi level it is lowest (0.067) at +0.05 eV."]}, "run_times": {"this_property": ["Our DFT code, r²SCAN+rVV10 single point with density of states, 2 runs (6 atoms, 324 k-points, 1,536-point k-mesh for the density of states): 20 to 25 s each on 16 vCPUs (Intel Xeon).", "Of these, the runs added for the analysis of the shells (methods run: r²SCAN+rVV10) used 6.7 vCPU-minutes.", "Of these, the runs added for the analysis of the Fermi level (methods run: r²SCAN+rVV10) used 5.3 vCPU-minutes.", "A calculation may also rest on runs that weren't added for it."]}}